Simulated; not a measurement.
{"formula": "GeTe", "space_group": "R3m", "property": "a dopant's or impurity's charge states, levels and formation energy", "of": {"defect": "interstitial Al"}, "series": ["Guests between the atoms in GeTe (R3m)", "Al between the atoms in different crystals"], "results": {"r²SCAN+rVV10": {"method": {"name": "r²SCAN+rVV10 supercell at one k-point, searched from several starting structures in PBEsol, corrected for its size, and set against HSE06's band edges, with the energies of the states that are stable or nearly so from a larger supercell of 100 atoms at four k-points", "program": "VASP 6.6.1 for the supercells and the alignment of the band edges, and our DFT code for the host's permittivities, gap in HSE06 and competing phases, with our own scripts for the search, the relaxations and the size correction", "known_error": "As it's run here, against 10 measured levels of interstitials (all in Si or Ge), this method was 0.08 eV off on average, or 7% of the gap (18% at worst), where guessing mid-gap is 27% off. Any that it didn't find in the gap (2) count as at its edge. That passed our mark. For impurities of all sorts it missed our pass mark in Ge, since it lacked over a fifth of the levels and it often mistook the change from one guest to another: 29 levels were 24% of the gap off on average, and mostly too high. The tests of the method as it's run here weren't blind: the calculation, and our rules for which values count, were refined after results on those cases had been seen, though nothing was fitted to them. Formation energies were checked only for 8 interstitial 3d metals in Si, and were 0.43 eV (16%) from measured ones on average, and mostly too low.", "formation_energies": "They are VASP's, all lowered by 0.03 eV, which is our DFT code's difference from it on single points at a charge of +1, each with its own elements. That is because VASP's PAW files here are lighter."}, "values": {"host_band_gap_in_HSE06_eV": 0.72, "stable_charges": [3, 1, -1], "further_charges_may_be_stable": true, "transition_levels": [{"charges": "+3/+1", "above_valence_band_eV": 0.2, "below_conduction_band_eV": 0.52}, {"charges": "+1/-1", "above_valence_band_eV": 0.45, "below_conduction_band_eV": 0.27}], "formation_energy_with_fermi_level_at_valence_band_top_eV": {"+3": 2.15, "+2": 2.55, "+1": 2.55, "0": 3.1, "-1": 3.45, "-2": 4.41}, "formation_energy_with_fermi_level_in_mid_gap_eV": 2.91, "growth_for_these_energies": {"favours_the_defect": "most", "chemical_potentials_from_elements_at_0_K_eV": {"Al": -1.25}, "in_equilibrium_with": ["elemental Ge", "solid AlGeTe₃ (structure from our own calculations)"]}}, "bader_charges": {"method": "Bader's partition of r²SCAN+rVV10's density in our DFT code, on VASP's structures and spins, in units of e. They are usually much smaller than formal charges.", "by_the_cell's_charge": {"+3": {"guest": 1.89, "nearest_neighbours": [{"element": "Ge", "count": 4, "mean_charge": 0.33, "in_the_perfect_crystal": 0.39}, {"element": "Te", "count": 4, "mean_charge": -0.61, "in_the_perfect_crystal": -0.39}]}, "+1": {"guest": 1.88, "nearest_neighbours": [{"element": "Ge", "count": 1, "mean_charge": -0.32, "in_the_perfect_crystal": 0.39}, {"element": "Te", "count": 3, "mean_charge": -0.7, "in_the_perfect_crystal": -0.39}]}, "−1": {"guest": 1.82, "nearest_neighbours": [{"element": "Ge", "count": 1, "mean_charge": -0.48, "in_the_perfect_crystal": 0.39}, {"element": "Te", "count": 3, "mean_charge": -0.73, "in_the_perfect_crystal": -0.39}]}}}, "second_code": {"method": "Our DFT code repeated the stable states in r²SCAN+rVV10 as single points on VASP's structures and spins, with its own PAW files and its own energies of the elements. It then searched each for a lower electronic state, with the spin free and the atoms held. The structures, the band edges, any change in a larger supercell and any hydrogen-like estimate are taken from the first calculation, so those aren't checked.", "levels_above_valence_band": {"(+3/+1)": {"VASP_eV": 0.2, "dft_eV": 0.19, "difference_as_percent_of_the_gap": -1.0}, "(+1/−1)": {"VASP_eV": 0.45, "dft_eV": 0.45, "difference_as_percent_of_the_gap": 0.8}}, "formation_energy_from_the_elements_in_mid_gap": {"VASP_eV": 1.7, "dft_eV": 1.67, "difference_as_percent": -1.9}, "search_by_charge": {"+3": "It found no state more than 0.05 eV lower.", "+1": "It found no state more than 0.05 eV lower.", "−1": "It found no state more than 0.05 eV lower."}}}, "HSE06": {"method": {"name": "HSE06 supercell at one k-point, with the atoms relaxed from where r²SCAN+rVV10 left them after a search in PBEsol, and corrected for its size, with r²SCAN+rVV10's changes of energy in a larger supercell of 100 atoms at four k-points", "program": "Our DFT code, after the semilocal runs in VASP 6.6.1, with our own scripts for the search, the relaxations and the size correction", "known_error": "As it's run here, against 9 measured levels of interstitials (all in Si or Ge), this method was 0.13 eV off on average, or 12% of the gap (28% at worst), where guessing mid-gap is 26% off. Any that it didn't find in the gap (2) count as at its edge. That missed our pass mark, since it lacked over a fifth of the levels. It gave no value for 1 more. For impurities of all sorts it missed our pass mark in Ge, since it lacked over a fifth of the levels and it often mistook the change from one guest to another: 30 levels were 24% of the gap off on average, and mostly too high. The tests of the method as it's run here weren't blind: the calculation, and our rules for which values count, were refined after results on those cases had been seen, though nothing was fitted to them."}, "values": {"host_band_gap_eV": 0.72, "stable_charges": [3, 1, -1], "transition_levels": [{"charges": "+3/+1", "above_valence_band_eV": 0.18, "below_conduction_band_eV": 0.54}, {"charges": "+1/-1", "above_valence_band_eV": 0.49, "below_conduction_band_eV": 0.23}]}}, "DD-RSH-CAM": {"method": {"name": "DD-RSH-CAM supercell at one k-point, with the atoms relaxed from where r²SCAN+rVV10 left them after a search in PBEsol, and corrected for its size, with r²SCAN+rVV10's changes of energy in a larger supercell of 100 atoms at four k-points", "program": "Our DFT code, after the semilocal runs in VASP 6.6.1, with our own scripts for the search, the relaxations and the size correction", "known_error": "As it's run here, against 9 measured levels of interstitials (all in Si or Ge), this method was 0.23 eV off on average, or 20% of the gap (54% at worst), and mostly too high, where guessing mid-gap is 26% off. Any that it didn't find in the gap (2) count as at its edge. That missed our pass mark, since it lacked over a fifth of the levels. It gave no value for 1 more. For impurities of all sorts it missed our pass mark in Ge, since it lacked over a fifth of the levels and it often mistook the change from one guest to another: 30 levels were 23% of the gap off on average, and mostly too high. The tests of the method as it's run here weren't blind: the calculation, and our rules for which values count, were refined after results on those cases had been seen, though nothing was fitted to them."}, "values": {"host_band_gap_eV": 0.54, "stable_charges": [3, 1, -1], "further_charges_may_be_stable": true, "transition_levels": [{"charges": "+3/+1", "above_valence_band_eV": 0.12, "below_conduction_band_eV": 0.42}, {"charges": "+1/-1", "above_valence_band_eV": 0.38}]}}}, "formation_energy_from_the_elements_in_mid_gap": {"about": "The guest comes from its element at 0 K, and any atom that it replaces returns to its own, so no compound limits their chemical potentials. The Fermi level is in the middle of HSE06's gap, and each method has its own lowest charge there. The elements have r²SCAN's structures and magnetic orders in each method, but for weak moments and moves worth under 0.05 eV, and any change that r²SCAN found in a larger supercell is added in each. Unless it's noted otherwise, the r²SCAN and rev-vdW-DF2 values are VASP's, shifted by our DFT code's difference from it on single points in r²SCAN. The HSE06 value comes from the same code and supercells as its levels, with no dispersion forces. The rev-vdW-DF2 value comes from single points in VASP on r²SCAN's structures and spins, at each charge within 0.5 eV of the lowest in r²SCAN. HSE06's and rev-vdW-DF2's formation energies haven't been checked against measurements.", "r²SCAN+rVV10": {"program": "VASP, shifted towards our DFT code", "charge": 1, "energy_eV": 1.67}, "HSE06": {"program": "our DFT code", "charge": 1, "energy_eV": 1.61, "by_charge_with_fermi_level_at_valence_band_top_eV": {"+3": 0.89, "+1": 1.25, "−1": 2.23}}, "rev-vdW-DF2": {"program": "VASP, shifted towards our DFT code", "charge": 1, "energy_eV": 1.65}, "agreement": {"on_the_sign": "they agree", "spread_eV": 0.06, "spread_as_percent_of_the_mean_size": 4}}, "explaining_quantities": {"about": "These are for the first supercell, and the charges that came out stable, except those whose energy is only an estimate. Each functional relaxes from the last one's structure, and stops once it's predicted to gain under 8 meV more (16 in r²SCAN, after its first step), so distances may be a few hundredths of an Å off its own minimum, or still the last one's. One k-point can split bonds that should be equal, by as much as 6% for a soft centre in a narrow gap, and so a splitting of that size doesn't show a real distortion. A guest's move off its site may be false too. Orbitals are Kohn–Sham ones at the supercell's one k-point, which misses the band edges, and count from that functional's own valence-band top with no correction for the cell's charge, so they aren't transition levels. The nearest atoms needn't all be bonded.", "host_band_edges_on_r²SCAN+rVV10's_structure_with_the_mean_potentials_aligned": {"r²SCAN+rVV10": {"valence_band_top_eV": 0.0, "conduction_band_bottom_eV": 0.52}, "HSE06": {"valence_band_top_eV": -0.11, "conduction_band_bottom_eV": 0.61}}, "host_static_permittivity_in_r²SCAN_principal_values": [39.2, 105.8, 105.8], "r²SCAN+rVV10": {"moments_and_shares": "within VASP's atomic spheres", "by_charge": {"+3": {"nearest_atoms_Å": {"Te": [2.68, 2.69, 2.71, 2.72], "Ge": [2.86, 2.87, 2.88, 2.98]}, "largest_move_of_a_host_atom_Å": 0.44, "the_cell's_moment_μB": 0, "highest_filled_orbital": {"eV": -0.48, "percent_on_the_guest": 0}, "lowest_empty_orbital": {"eV": 0.53, "percent_on_the_guest": 5}}, "+1": {"nearest_atoms_Å": {"Ge": [2.44], "Te": [2.63, 2.64, 2.68]}, "largest_move_of_a_host_atom_Å": 1.59, "the_cell's_moment_μB": 0, "highest_filled_orbital": {"eV": -0.31, "percent_on_the_guest": 0}, "lowest_empty_orbital": {"eV": 0.66, "percent_on_the_guest": 2}}, "-1": {"nearest_atoms_Å": {"Ge": [2.48], "Te": [2.67, 2.69, 2.73]}, "largest_move_of_a_host_atom_Å": 2.08, "the_cell's_moment_μB": 0, "highest_filled_orbital": {"eV": 0.04, "percent_on_the_guest": 0}, "lowest_empty_orbital": {"eV": 0.68, "percent_on_the_guest": 1}}}}, "HSE06": {"moments_and_shares": "Hirshfeld's and Voronoi's, in our DFT code", "by_charge": {"+3": {"nearest_atoms_Å": {"Te": [2.65, 2.69, 2.7, 2.71], "Ge": [2.88, 2.89, 2.89, 2.99]}, "largest_move_of_a_host_atom_Å": 0.46, "the_cell's_moment_μB": 0, "highest_filled_orbital": {"eV": -0.55, "percent_on_the_guest": 1}, "lowest_empty_orbital": {"eV": 0.79, "percent_on_the_guest": 6}}, "+1": {"nearest_atoms_Å": {"Ge": [2.46], "Te": [2.64, 2.66, 2.7]}, "largest_move_of_a_host_atom_Å": 1.59, "the_cell's_moment_μB": 0, "highest_filled_orbital": {"eV": -0.39, "percent_on_the_guest": 1}, "lowest_empty_orbital": {"eV": 0.93, "percent_on_the_guest": 2}}, "-1": {"nearest_atoms_Å": {"Ge": [2.48], "Te": [2.67, 2.69, 2.73]}, "largest_move_of_a_host_atom_Å": 2.07, "the_cell's_moment_μB": 0, "highest_filled_orbital": {"eV": 0.01, "percent_on_the_guest": 1}, "lowest_empty_orbital": {"eV": 0.95, "percent_on_the_guest": 3}}}}, "DD-RSH-CAM": {"moments_and_shares": "Hirshfeld's and Voronoi's, in our DFT code", "by_charge": {"+3": {"nearest_atoms_Å": {"Te": [2.67, 2.7, 2.71, 2.72], "Ge": [2.87, 2.88, 2.88, 2.99]}, "largest_move_of_a_host_atom_Å": 0.44, "the_cell's_moment_μB": 0, "highest_filled_orbital": {"eV": -0.53, "percent_on_the_guest": 1}, "lowest_empty_orbital": {"eV": 0.56, "percent_on_the_guest": 6}}, "+1": {"nearest_atoms_Å": {"Ge": [2.47], "Te": [2.65, 2.67, 2.71]}, "largest_move_of_a_host_atom_Å": 1.6, "the_cell's_moment_μB": 0, "highest_filled_orbital": {"eV": -0.38, "percent_on_the_guest": 1}, "lowest_empty_orbital": {"eV": 0.71, "percent_on_the_guest": 3}}, "-1": {"nearest_atoms_Å": {"Ge": [2.49], "Te": [2.69, 2.7, 2.73]}, "largest_move_of_a_host_atom_Å": 2.07, "the_cell's_moment_μB": 0, "highest_filled_orbital": {"eV": 0.03, "percent_on_the_guest": 1}, "lowest_empty_orbital": {"eV": 0.71, "percent_on_the_guest": 1}}}}}, "structure": {"host": {"relaxed_in": "r²SCAN+rVV10", "relaxed_by": "our DFT code", "cell": {"a": 4.171, "c": 10.808}, "sites": [["Ge", "3a", 0, 0, 0], ["Te", "3a", 0, 0, 0.4678]], "starting_structure": "a calculated one from the Materials Project"}, "defect_in_r²SCAN+rVV10": {"supercell_vectors_Å": [[0.0, 0.0, -10.808], [10.428, 6.021, -3.603], [0.0, -12.042, -3.603]], "the_16_nearest_atoms_from_the_guest_by_charge_Å": {"+3": [["Te", 0.06, 0.06, 2.67], ["Te", -2.11, -1.2, -1.17], ["Te", 2.14, -1.23, -1.11], ["Te", -0.01, 2.49, -1.1], ["Ge", -0.01, -2.66, 1.05], ["Ge", 2.27, 1.33, 1.14], ["Ge", -2.32, 1.33, 1.06], ["Ge", -0.07, -0.02, -2.97], ["Ge", 4.09, -2.38, 1.03], ["Ge", -0.03, 4.75, 1.03], ["Te", -2.08, -3.6, 2.57], ["Te", 2.11, -3.58, 2.6], ["Te", -4.18, 0.03, 2.58], ["Te", -0.01, -4.8, -1.03], ["Ge", -4.17, -2.39, 1.03], ["Te", -2.06, 3.64, 2.6]], "+1": [["Ge", -2.13, 1.03, 0.6], ["Te", 1.43, -0.86, 2.04], ["Te", 1.4, 1.59, -1.58], ["Te", -0.65, -2.04, -1.62], ["Ge", 1.46, -0.86, -3.16], ["Ge", 3.54, 0.34, 0.61], ["Te", -0.72, 2.84, 2.18], ["Ge", 1.47, -3.37, 0.6], ["Te", -2.7, 1.69, -1.98], ["Te", -2.9, -1.02, 2.44], ["Ge", 1.48, 3.94, 0.53], ["Ge", -2.65, -0.81, -3.22], ["Te", 3.48, -2.02, -1.55], ["Ge", -2.76, -3.27, 0.66], ["Ge", -0.58, 2.8, -3.31], ["Ge", 1.5, 1.63, 4.08]], "-1": [["Ge", -0.02, 2.48, -0.07], ["Te", -2.06, -0.71, 1.53], ["Te", 2.12, -0.71, 1.49], ["Te", 0.02, -1.81, -2.04], ["Te", -2.22, 1.67, -2.31], ["Te", 2.23, 1.73, -2.31], ["Te", 0.07, 2.83, 2.46], ["Ge", 2.03, -3.34, -0.19], ["Ge", -2.13, -3.29, -0.12], ["Ge", -0.11, -2.03, 3.52], ["Ge", 4.13, 0.39, -0.14], ["Ge", -4.22, 0.35, -0.22], ["Ge", 2.07, -0.87, -3.72], ["Ge", 2.08, 1.42, 3.6], ["Ge", 2.05, 3.88, -0.45], ["Ge", -2.13, 1.52, 3.56]]}}}, "notes": {"on all the methods": ["Charges from +3 to −3 were calculated, in a supercell of 50 atoms whose images lie 10.8 Å apart. There, at one mean-value k-point, away from Γ, VASP relaxed 111 defect structures with PBEsol, and then, with r²SCAN+rVV10, the best at each charge that the defect held. A relaxation stops, often at its first step in the second functional, once it is predicted to gain under 4 meV more in the first or 8 meV in the second (16 after its first step), and that gain is counted. One that runs out of steps may have up to 50 meV left. The size correction (after Kumagai and Oba) uses a static permittivity of 39 to 106 by axis. Of the structures in PBEsol, 68 began from random places, at charges of +3, +2, +1, 0, −1, −2 and −3, and six of these came to no usable end. Where PBEsol left other forms near the best there, the lowest few were relaxed in r²SCAN+rVV10 too. Last, six in PBEsol began from the best structure of a nearby charge, which led to a lower state at a charge of −1. That stage, with its finds carried to nearby charges, lowered the first supercell's own state by 0.17 eV at +1, 0.54 eV at 0, 1.24 eV at −1, 0.84 eV at −2 and 0.93 eV at −3. Since the first supercell's size can decide between close structures, one more of them, at a charge of +3, was relaxed in r²SCAN+rVV10 in a larger one too. No clearly lower state came of that.", "That near the valence-band top, and at so high a charge, (+3/+1) may not lie in the gap at all, given the error of the correction for the cell's size.", "Only its likeliest places and some random ones were calculated, so a lower one may have been missed.", "A guest that takes a host atom's site, and leaves that atom between the others, can count as this defect too, but the search often misses such forms. The values aren't compared with those of the two as separate defects, which may cost less.", "At a charge of −1 it has in effect taken one Ge's site in the first supercell, so the atom without a site is the host's.", "At a charge of −3 the larger supercell changed the energy by far more than is usual, so the two cells may have relaxed to different structures, and the energies and levels there are less sure.", "Only the nearest neighbours are listed, so longer bonds may be left out.", "Every value leaves out spin–orbit coupling, which in r²SCAN+rVV10 narrows the host's gap by 0.10 eV (20%).", "The host was relaxed with its symmetry kept. On a coarser k-mesh that both codes took, VASP's gap with the supercell's PAW files differs from our DFT code's in HSE06 by −0.020 eV (−2.7%), and in DD-RSH-CAM by +0.030 eV (+5.5%).", "DD-RSH-CAM's share of exact exchange comes from the electronic permittivity in r²SCAN, and wasn't made self-consistent. Fitted to the screening in the random-phase approximation on r²SCAN's bands, its inverse range is 1.21 Å⁻¹.", "The search can still miss a lower structure. In 91 settled defects of a random sample, twelve further random starting structures at each charge that they held lowered the least energy at some Fermi level by over 0.1 eV in 11, in r²SCAN's first supercell. The median of those falls was 0.4 eV (17% of the gap), and the largest 1.9 eV. Counting unstable charges too, 27 of 424 states fell by over 0.1 eV. This record's values include no such further random structures.", "At a charge of +1, the search's last stage replaced its earlier state, for a gain of under 0.5 eV. That earlier state could still be the lower in a larger supercell or a hybrid.", "To scale any error here, 0.1 eV is 14% of this crystal's gap in HSE06. The tests and other runs of ours that the methods' notes cite mostly used earlier builds of the programs."], "on r²SCAN+rVV10": ["Aligned by the mean electrostatic potential, HSE06's valence-band top lies 0.11 eV below r²SCAN+rVV10's, and its conduction-band bottom 0.09 eV above r²SCAN+rVV10's, whose gap is 0.52 eV with the supercell's settings. Unless it is said below, a deep level stays put while those edges move, so its depth changes by that edge's shift.", "With r²SCAN+rVV10, VASP also relaxed the states that are stable or nearly so in a larger supercell, of 100 atoms whose images lie 14.0 Å apart, and corrected them likewise. That changed their energies by +0.06 eV at +3, +0.12 eV at +2, +0.04 eV at +1, +0.21 eV at 0, +0.33 eV at −1, +0.50 eV at −2 and +1.36 eV at −3. In that cell they and the perfect crystal were last relaxed with four k-points in place of one, which by itself changed their energies by up to 0.61 eV, except that a state with a trapped or a widely spread carrier kept one, and takes that change from a state without it. One k-point had distorted the perfect crystal there, by 0.06 Å (root mean square), which the four undid. The first supercell keeps such a distortion, of 0.04 Å in r²SCAN+rVV10, so its structures are less sure. The results include those changes, while the structures and the relaxation that follows a capture are the first cell's. Any other charge takes the change of the nearest one that was repeated. Counting from the valence-band top, the first cell alone gave (+3/+1) at 0.21 eV; (+1/−1) at 0.30 eV. A still larger cell might move (+1/−1) and the formation energy by up to as much again, either way.", "The level (+3/+1) takes more than one electron at once (negative U), and there the charge +2 lies 0.20 eV higher. The level (+1/−1) takes more than one electron at once, but there the charge 0 lies 0.10 eV higher, so near that a negative U isn't shown.", "At a charge of +3, it has 4 Te at 2.68 to 2.72 Å and 4 Ge at 2.86 to 2.98 Å. At a charge of +1, it has 1 Ge at 2.44 Å and 3 Te at 2.63 to 2.68 Å, and one Ge atom has moved 1.6 Å away from it. At a charge of −1, it has 1 Ge at 2.48 Å and 3 Te at 2.67 to 2.73 Å, and one Ge atom has moved 2.1 Å away from it.", "From its element at 0 K, whatever else that would form, it costs 1.25 eV less.", "At a charge of 0 the defect can capture an electron from the conduction-band bottom, which frees 0.37 eV. The atoms then move, by 5.1 amu^½ Å in mass-weighted distance, and give 0.18 eV to phonons. By the forces that set off that motion, the phonons' mean energy is 11 meV. Any error in HSE06's gap passes into these energies. This capture is at the level (0/−1), 0.35 eV above the valence-band top and 0.37 eV below the conduction-band bottom. That isn't among the levels above, since the state at a charge of 0 misses being stable by 0.10 eV where it comes nearest. In that state, with one unpaired electron, it has 1 Ge at 2.50 Å and 3 Te at 2.66 to 2.74 Å, and one Ge atom has moved 2.1 Å away from it. In our tests of an earlier version of this method in GaN, emission peaks were 0.15 to 0.9 eV too low, or 4 to 26% of its gap. In r²SCAN+rVV10 a larger supercell with four k-points makes the relaxation energy 56% lower. If the defect's level is nearly degenerate, those four can hide a real Jahn–Teller distortion, and that cell's value may itself be too low. Neither cell's value is known to be right. This capture's own is the first cell's, so it and the distance, Huang–Rhys factor, barrier and emission that go with it can't be trusted. The zero-phonon line doesn't depend on it.", "With the Fermi level at the valence-band top, the formation energy is 5.93 eV at a charge of −3. By these runs that charge is never stable, and in a larger cell the defect may not keep it.", "At a charge of −2, where it isn't stable, the last carriers may be the band's own, which only so small a cell holds near the defect.", "The chemical potentials rest on energies at 0 K in r²SCAN+rVV10, by our DFT code, of the elements, the host and any competing phases, each relaxed within its symmetry and searched for lower magnetic states in small cells. Those phases were picked from lists of known and predicted crystals by earlier calculations and learned potentials' estimates, so one may have been missed. Unmeasured cells that seem to be only the host with a little of the guest weren't counted.", "The potentials depend on a compound of which our lists have no measured structure. If it isn't really so stable, the defect would usually cost less."], "on HSE06": ["Our DFT code then relaxed the perfect cell and seven of the defect's structures in HSE06, on the same lattice but without dispersion forces. The perfect cell's atoms moved by up to 0.01 Å, which gained 0.01 eV, and the defect's structures were given the same moves beforehand. The valence-band top and the gap of 0.72 eV are HSE06's by our DFT code for the crystal's own cell, whose atoms were relaxed likewise, but on a k-mesh and with its symmetry kept. That hardly changed the gap.", "At each structure's end our DFT code searched for a lower electronic state, with the net spin free. The atoms were held in that search, so it can miss a state that is lower only once they have moved. For the states that count it found none more than 0.03 eV lower.", "With r²SCAN+rVV10, VASP also relaxed the states that are stable or nearly so in a larger supercell, of 100 atoms whose images lie 14.0 Å apart, and corrected them likewise. That changed their energies by +0.06 eV at +3, +0.12 eV at +2, +0.04 eV at +1, +0.21 eV at 0, +0.33 eV at −1, +0.50 eV at −2 and +1.36 eV at −3. In that cell they and the perfect crystal were last relaxed with four k-points in place of one, which by itself changed their energies by up to 0.61 eV, except that a state with a trapped or a widely spread carrier kept one, and takes that change from a state without it. One k-point had distorted the perfect crystal there, by 0.06 Å (root mean square), which the four undid. The first supercell keeps such a distortion, of 0.04 Å in r²SCAN+rVV10, so its structures are less sure. HSE06 wasn't run in that cell, and its energies at those charges are given the same changes. A still larger cell might move a level by up to as much again, either way. Any other charge takes the change of the nearest one that was repeated.", "As the Fermi level rises through the gap, the defect's charge goes from +3 to +1, then −1. (+3/+1) lies 0.18 eV above the valence-band top and 0.54 eV below the conduction-band bottom. It takes more than one electron at once (negative U), and there the charge +2 lies 0.27 eV higher. (+1/−1) lies 0.49 eV above the valence-band top and 0.23 eV below the conduction-band bottom. It takes more than one electron at once (negative U), and there the charge 0 lies 0.14 eV higher.", "Counting from the valence-band top, the study from r²SCAN+rVV10's energies, in the same gap, has (+3/+1) at 0.20 eV; (+1/−1) at 0.45 eV.", "At a charge of +3, it has 4 Te at 2.65 to 2.71 Å and 4 Ge at 2.88 to 2.99 Å. At a charge of +1, it has 1 Ge at 2.46 Å and 3 Te at 2.64 to 2.70 Å, and one Ge atom has moved 1.6 Å away from it. At a charge of −1, it has 1 Ge at 2.48 Å and 3 Te at 2.67 to 2.73 Å, and one Ge atom has moved 2.1 Å away from it.", "The defect's own relaxation in HSE06 gained 0.01 eV at +3, 0.01 eV at +2, 0.02 eV at +1, 0.02 eV at 0, 0.02 eV at −1, 0.05 eV at −2 and 0.03 eV at −3.", "The following capture's numbers are only for information, and aren't settled, since one of its two states isn't counted as stable. At a charge of 0 the defect can capture an electron from the conduction-band bottom, which frees 0.37 eV. The atoms then move, by 5.0 amu^½ Å in mass-weighted distance, and give 0.16 eV to phonons, so the emission peaks at 0.21 eV. By the forces that set off that motion, the phonons' mean energy is 12 meV, and so the Huang–Rhys factor is 14. That makes the band 0.10 eV wide at half its height in the cold, and 0.22 eV at 300 K. The two states' parabolas cross 0.07 eV up, which is the classical barrier to capture without light. Any error in HSE06's gap passes into these energies. This capture is at the level (0/−1), 0.35 eV above the valence-band top and 0.37 eV below the conduction-band bottom. That isn't among the levels above, since the state at a charge of 0 misses being stable by 0.14 eV where it comes nearest. In that state, with one unpaired electron and 33% of the atoms' spin on three Ge and one Te, it has 1 Ge at 2.51 Å and 3 Te at 2.67 to 2.74 Å, and one Ge atom has moved 2.1 Å away from it."], "on DD-RSH-CAM": ["Our DFT code then relaxed the perfect cell and seven of the defect's structures in DD-RSH-CAM, on the same lattice but without dispersion forces. The perfect cell's atoms moved by up to 0.01 Å, which gained 0.01 eV, and the defect's structures were given the same moves beforehand. The valence-band top and the gap of 0.54 eV are DD-RSH-CAM's by our DFT code for the crystal's own cell, whose atoms were relaxed likewise, but on a k-mesh and with its symmetry kept. That narrowed the gap by 0.01 eV. DD-RSH-CAM's share of exact exchange falls from 100% at short range to 3% at long range, which is the inverse of the crystal's electronic permittivity, and is half way between at 0.4 Å.", "At each structure's end our DFT code searched for a lower electronic state, with the net spin free. The atoms were held in that search, so it can miss a state that is lower only once they have moved. For the states that count it found none more than 0.03 eV lower.", "With r²SCAN+rVV10, VASP also relaxed the states that are stable or nearly so in a larger supercell, of 100 atoms whose images lie 14.0 Å apart, and corrected them likewise. That changed their energies by +0.06 eV at +3, +0.12 eV at +2, +0.04 eV at +1, +0.21 eV at 0, +0.33 eV at −1, +0.50 eV at −2 and +1.36 eV at −3. In that cell they and the perfect crystal were last relaxed with four k-points in place of one, which by itself changed their energies by up to 0.61 eV, except that a state with a trapped or a widely spread carrier kept one, and takes that change from a state without it. One k-point had distorted the perfect crystal there, by 0.06 Å (root mean square), which the four undid. The first supercell keeps such a distortion, of 0.04 Å in r²SCAN+rVV10, so its structures are less sure. DD-RSH-CAM wasn't run in that cell, and its energies at those charges are given the same changes. A still larger cell might move a level by up to as much again, either way. Any other charge takes the change of the nearest one that was repeated.", "As the Fermi level rises through the gap, the defect's charge goes from +3 to +1, then −1. (+3/+1) lies 0.12 eV above the valence-band top and 0.42 eV below the conduction-band bottom. It takes more than one electron at once (negative U), and there the charge +2 lies 0.17 eV higher. (+1/−1) lies 0.38 eV above the valence-band top and 0.15 eV below the conduction-band bottom. It takes more than one electron at once, but there the charge 0 lies 0.07 eV higher, so near that a negative U isn't shown.", "Counting from the valence-band top, the study from r²SCAN+rVV10's energies, in HSE06's gap of 0.7 eV, has (+3/+1) at 0.20 eV; (+1/−1) at 0.45 eV. That puts (+3/+1) 0.52 eV and (+1/−1) 0.27 eV below HSE06's conduction-band bottom.", "At a charge of +3, it has 4 Te at 2.67 to 2.72 Å and 4 Ge at 2.87 to 2.99 Å. At a charge of +1, it has 1 Ge at 2.47 Å and 3 Te at 2.65 to 2.71 Å, and one Ge atom has moved 1.6 Å away from it. At a charge of −1, it has 1 Ge at 2.49 Å and 3 Te at 2.69 to 2.73 Å, and one Ge atom has moved 2.1 Å away from it.", "The defect's own relaxation in DD-RSH-CAM gained 0.00 eV at +3, 0.00 eV at +2, 0.02 eV at +1, 0.01 eV at 0, 0.01 eV at −1, 0.01 eV at −2 and 0.03 eV at −3.", "The following capture's numbers are only for information, and aren't settled, since one of its two states isn't counted as stable. At a charge of +2 the defect can capture a hole from the valence-band top, which frees 0.29 eV. The atoms then move, by 3.7 amu^½ Å in mass-weighted distance, and give 0.15 eV to phonons, so the emission peaks at 0.14 eV. By the forces that set off that motion, the phonons' mean energy is 13 meV, and so the Huang–Rhys factor is 12. That makes the band 0.10 eV wide at half its height in the cold, and 0.21 eV at 300 K. The two states' parabolas cross 0.03 eV up, which is the classical barrier to capture without light. Any error in DD-RSH-CAM's gap passes into these energies. This capture is at the level (+3/+2), 0.29 eV above the valence-band top and 0.25 eV below the conduction-band bottom. That isn't among the levels above, since the state at a charge of +2 misses being stable by 0.17 eV where it comes nearest. In that state, with one unpaired electron, it has 4 Te at 2.71 to 2.79 Å and 4 Ge at 2.74 to 3.10 Å."]}, "run_times": ["HSE06 single point, with a search for lower states, in our DFT code (50 atoms): 18 s on one H200.", "HSE06 relaxation, with a search for lower states, in our DFT code, 7 runs (50 to 51 atoms): 9 to 31 s each on one H200.", "HSE06 band edges of the host in our DFT code (2 atoms): 6 s on 16 vCPUs (AMD EPYC).", "HSE06 relaxation of the host's own cell in our DFT code (2 atoms): 12 s on 8 vCPUs (AMD EPYC).", "HSE06 band edges of the host in our DFT code (2 atoms): 37 s on 8 vCPUs (Intel Xeon).", "HSE06 relaxation, with a search for lower states, in our DFT code (51 atoms): 294 s on 8 vCPUs (Intel Xeon).", "DD-RSH-CAM single point, with a search for lower states, in our DFT code, 2 runs (50 to 51 atoms): 15 to 18 s each on one H200.", "DD-RSH-CAM relaxation, with a search for lower states, in our DFT code, 7 runs (50 to 51 atoms): 11 to 27 s each on one H200.", "DD-RSH-CAM band edges of the host in our DFT code (2 atoms): 9 s on 16 vCPUs (AMD EPYC).", "DD-RSH-CAM relaxation of the host's own cell in our DFT code (2 atoms): 9 s on 8 vCPUs (AMD EPYC).", "DD-RSH-CAM band edges of the host in our DFT code (2 atoms): 42 s on 8 vCPUs (Intel Xeon).", "DD-RSH-CAM relaxation, with a search for lower states, in our DFT code, 2 runs (51 atoms): 520 to 915 s each on 8 vCPUs (Intel Xeon).", "HSE06 single point, with a search for lower states, in our DFT code (51 atoms): 111 s on 8 vCPUs (AMD EPYC).", "HSE06 single point of a reference in our DFT code (1 atoms): 11 s on 8 vCPUs (AMD EPYC).", "r²SCAN+rVV10 single point, with a search for lower states, in our DFT code, 4 runs (50 to 51 atoms): 38 to 111 s each on 8 vCPUs (AMD EPYC, Intel Xeon).", "r²SCAN+rVV10 single point of a reference in our DFT code (1 atoms): 4 s on 8 vCPUs (AMD EPYC)."]}